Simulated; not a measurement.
{"formula": "Pb2ZrTiO6", "space_group": "P4mm", "property": "doping limits", "method": {"name": "r²SCAN supercells of the charged native defects, at one k-point, corrected for their size, and set against HSE06's band edges", "program": "VASP 6.6.1, with our DFT code for the band edges and the permittivity, and pydefect 0.10.1 for the correction", "known_error": "Where two crystals' limits differed by 0.75 eV or more, the one with the lower value had reached the higher measured carrier density in 26 of 26 p-type pairs, mostly against three oxides, and 36 of 47 n-type ones, and in wide gaps the limits can be too hopeful by 0.7 eV or more."}, "notes": ["The limits are from vacancies of Pb, Zr, Ti and O; interstitial Pb, Zr, Ti and O; the antisites O on Zr, O on Ti, O on Pb, Zr on O, Zr on Pb, Ti on O, Ti on Pb, Pb on O, Pb on Zr and Pb on Ti. Net charges are in brackets, with any spin. With its electrons paired, each is taken at its usual charges, or, if it has none, at growing charges of both signs, up to one that is too great for it, and beyond 4 only as far as its ions' full charges lead. Unpaired electrons are tried where one of those states has a level for them. A listed state needn't be the defect's stable one anywhere in the gap, and at a high charge may include carriers that the host traps beside it. The supercell has 80 atoms, and its images lie 11.3 Å apart. There, at one mean-value k-point, away from Γ, VASP relaxed 145 defect structures with PBEsol, and then, with r²SCAN, each defect's best at each charge that it held. A relaxation stops, often at its first step in the second functional, once it is predicted to gain under 4 meV more in the first or 8 meV in the second, and that gain is counted. One that runs out of steps may have up to 50 meV left. The size correction (after Kumagai and Oba) uses a static permittivity of 20 to 161 by axis.", "A limit is the Fermi level at which the first of these native defects costs nothing, and says nothing of whether a dopant dissolves or is shallow.", "The remaining notes are on the crystal's structure and ground state.", "The gap in r²SCAN is typically 20 to 30% too narrow, by our tests.", "With spin–orbit coupling a gap in r²SCAN is usually too narrow, so it needn't be nearer the real one than the gap without."], "caution": "Some of these results are doubtful; see the notes after them.", "values": {"host_band_gap_eV": 3.47, "p_type_limit_above_valence_band_eV": 0.94, "n_type_limit_below_conduction_band_eV": 0.91, "growth_for_these_limits": "the best for each doping", "are_only_lower_bounds": true}, "structure": {"cell": {"a": 5.646, "c": 4.324}, "sites": [["Pb", "2c", 0.5, 0, 0], ["Zr", "1a", 0, 0, 0.4384], ["Ti", "1b", 0.5, 0.5, 0.4486], ["O", "1a", 0, 0, 0.8948], ["O", "1b", 0.5, 0.5, 0.8516], ["O", "4d", 0.2584, 0.2584, 0.3537]], "relaxed_in": "r²SCAN", "starting_structure": "a calculated one from the Materials Project"}, "ground_state": {"method": "r²SCAN", "program": "our DFT code", "energy_above_hull_meV_per_atom": 21, "magnetic_order": "none"}, "notes_on_the_results": {"notes": ["Aligned by the mean electrostatic potential, HSE06's valence-band top lies 0.41 eV below r²SCAN's, and its conduction-band bottom 0.27 eV above r²SCAN's, whose gap is 2.79 eV with the supercell's settings. These values leave out spin–orbit coupling, which narrows the ground state's gap by 0.18 eV. HSE06 can make a gap this wide too narrow, and both limits too hopeful. In our tests the limits were up to 0.7 eV too hopeful in main-group oxides and nitrides, and the gaps fell shortest in salts, while those of titanates and a tantalate were about right. The chemical potentials are bounded by the crystal's competing phases, calculated in our DFT code with r²SCAN at 0 K, and by O₂ at 1000 K and 1 bar, with free energies from CODATA and the NIST-JANAF tables. Any lower form of its own formula is ignored. These energies put the crystal 21 meV per atom above its competing phases of other formulas, which is within the functional's error, so it is taken as level with them, which narrows the chemical potentials' range or fixes them.", "p-type limit: 0.94 eV, counted from the valence-band top into the gap. With the Fermi level there, the O vacancy (2+) costs nothing. This is with chemical potentials, counted from the elements at 0 K, of −1.40 eV for Pb, −9.03 eV for Zr, −8.02 eV for Ti and −1.10 eV for O, in equilibrium with O₂ gas at 1000 K and 1 bar, solid PbO from the Materials Project, solid ZrO₂ from the Materials Project and solid PbTiO₃ from the Materials Project.", "In that growth, with the Fermi level at the valence-band top, the formation energies, in the order in which the donors would pin it, are −1.87 eV for the O vacancy (2+), −2.16 eV for Pb on O (4+), −3.19 eV for Ti on O (6+), −1.04 eV for Zr on Pb (2+), −1.23 eV for interstitial Ti (4+), −1.81 eV for Zr on O (6+), −1.13 eV for interstitial Pb (4+), −1.00 eV for interstitial Zr (4+), −0.99 eV for Ti on O (5+, spin 1/2), 0.01 eV for Ti on Pb (2+), 0.22 eV for interstitial Pb (3+, spin 1/2), 0.44 eV for Zr on O (5+, spin 1/2), 0.72 eV for interstitial Ti (3+, spin 1/2), 0.72 eV for Pb on O (3+, spin 1/2), 1.69 eV for Ti on O (4+), 2.00 eV for interstitial Zr (3+, spin 1/2), 1.41 eV for interstitial Pb (2+), 3.17 eV for Zr on O (4+), 4.61 eV for Ti on O (3+, spin 1/2), 4.76 eV for O on Zr (3+, spin 1/2), 3.35 eV for Pb on O (2+), 5.72 eV for O on Ti (3+, spin 1/2), 6.52 eV for Zr on O (3+, spin 1/2), 2.49 eV for Ti on Pb (+, spin 1/2), 5.42 eV for O on Zr (2+), 6.19 eV for O on Ti (2+), 7.66 eV for Ti on O (2+), 9.65 eV for Zr on O (2+), 5.77 eV for O on Zr (+, spin 1/2) and 6.41 eV for O on Ti (+, spin 1/2). For O on Zr (4+), O on Ti (4+), a lower form of Zr on O (2+) and a lower form of Zr on O (6+) there is only a rough estimate from PBEsol, by which each would pin the Fermi level later. Around the O vacancy (2+), one O atom nearby moves 2.8 Å, into the empty site (so that the vacancy is then on that atom's site), and then has 1 Ti at 1.91 Å and 1 Zr at 2.08 Å.", "n-type limit: 0.91 eV, counted from the conduction-band bottom into the gap. With the Fermi level there, the Zr vacancy (4−) costs nothing. This is with chemical potentials, counted from the elements at 0 K, of 0.00 eV for Pb, −6.23 eV for Zr, −5.23 eV for Ti and −2.50 eV for O, in equilibrium with elemental Pb, solid PbO from the Materials Project, solid ZrO₂ from the Materials Project and solid PbTiO₃ from the Materials Project.", "In that growth, with the Fermi level at the conduction-band bottom, the formation energies, in the order in which the acceptors would pin it, are −3.65 eV for the Zr vacancy (4−), −1.65 eV for the Pb vacancy (2−), −2.68 eV for the Ti vacancy (4−), −1.97 eV for O on Pb (4−), −0.56 eV for Pb on Zr (2−), −0.29 eV for interstitial O (2−), 0.10 eV for O on Zr (4−), 0.09 eV for Pb on Ti (2−), 0.17 eV for O on Pb (3−, spin 1/2), 1.13 eV for O on Ti (4−), 2.45 eV for O on Zr (3−, spin 1/2), 3.21 eV for O on Ti (3−, spin 1/2), 2.19 eV for O on Pb (2−), 1.14 eV for Pb on Zr (−, spin 1/2), 1.70 eV for Pb on Ti (−, spin 1/2), 2.02 eV for interstitial O (−, spin 1/2), 9.60 eV for Ti on O (4−), 4.81 eV for O on Zr (2−, spin 1), 5.44 eV for Pb on O (2−), 11.93 eV for Zr on O (4−), 6.14 eV for O on Ti (2−), 9.68 eV for Ti on O (3−, spin 1/2), 9.84 eV for Ti on O (2−), 5.06 eV for O on Pb (−, spin 1/2), 5.96 eV for Pb on O (−, spin 1/2), 12.56 eV for Zr on O (2−), 8.28 eV for O on Zr (−, spin 3/2), 9.13 eV for O on Ti (−, spin 1/2) and 10.14 eV for Ti on O (−, spin 1/2). For a lower form of O on Ti (4−) and O on Ti (6−) there is only a rough estimate from PBEsol, by which each would pin the Fermi level later. Around the Zr vacancy (4−), its 6 nearest O (at first 1.97 to 2.35 Å away) move about 0.1 Å outwards.", "O on Pb (2+) and O on Pb (+) are left out, since each doesn't hold that charge here, and takes electrons from the valence band or from distant atoms. O on Zr (6−), O on Zr (5−), Zr on O (−), Zr on O (3−), Pb on O (4−) and Pb on O (3−) are left out, since each doesn't hold that charge here, and gives electrons to the conduction band or to distant atoms. Whether a defect holds a charge was tested only in PBEsol or r²SCAN, so a state that is left out might be held with the Fermi level between r²SCAN's band edge and HSE06's. Ti on Zr wasn't calculated, being neutral at the ions' usual charges. But such an added ion may take another charge, so a limit may be too hopeful. A hole or an electron in a wide orbital that is made of a band's own states is taken to move with that band's edge from r²SCAN to HSE06. The formation energies above include that change, which is 0.41 eV for O on Zr (−, spin 3/2), 0.54 eV for Zr on O (2−) and 0.54 eV for Zr on O (4−)."]}, "run_times": {"this_property": ["Our DFT code, r²SCAN single point (10 atoms, 72 k-points): 4 s on 4 vCPUs (AMD EPYC 9R45).", "Our DFT code, HSE06 single point with band energies (10 atoms, 64 k-points, bands at 2 k-points): 24 s on 16 vCPUs (Intel Xeon 6975P-C).", "Our DFT code, r²SCAN single point with band energies (10 atoms, 175 k-points, bands at 4 k-points): 6 s on 4 vCPUs (AMD EPYC).", "Our DFT code, r²SCAN DFPT Γ-point phonons, permittivity and Born charges with their ground state (10 atoms, 72 k-points, further k-points of its own for the field's response): 61 s on 4 vCPUs (Intel Xeon 6975P-C).", "Our DFT code, r²SCAN DFPT Γ-point phonons with their ground state (10 atoms, 250 k-points): 62 s on 4 vCPUs (Intel Xeon 6975P-C).", "pydefect, finite-size charge corrections, 208 runs: 2 to 4 s each on 4 vCPUs, summing to 9.4 min.", "Its runs, timed or not, include those on the perfect crystal, and any on an element, but not those behind its hull of competing phases."]}}